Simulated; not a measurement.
{"formula": "HfFe2P2", "space_group": "P-3m1", "property": "magnetic ordering temperature, exchange couplings and magnons", "method": {"name": "r²SCAN linear response, with a classical Monte Carlo", "program": "The DFT code and UppASD 6.0.2"}, "notes": ["The spins are turned slightly, with all the electrons free to relax, and the energy is mapped on E = −Σ J e·e over pairs of unit vectors, so a positive J favours parallel spins.", "The model leaves out anisotropy, which can hold a collinear order against a small gain.", "The Curie–Weiss temperature is much rougher than an ordering temperature, and can have the wrong sign where couplings compete.", "A coupling's neighbours are the number of such pairs that an atom of its first site has, on average.", "The values leave out spin–orbit coupling.", "The remaining notes are on the crystal's structure and ground state.", "r²SCAN puts the magnetic metals Cr, Fe and Co too low in energy beside many of their compounds, so one that has been made can seem unstable, most of all where that element is among its competing phases.", "r²SCAN can give a metal moments that are too large, or that the real one lacks, and can choose the wrong order."], "caution": "Some of these results are doubtful; see the notes after them.", "values": {"neel_temperature_K": null, "mean_field_temperature_K": null, "curie_weiss_temperature_K": -56, "model_keeps_the_order": false, "magnon_bandwidth_meV": null, "mean_spins_with_what_they_induce_μB": {"Fe": 1.95}, "chief_couplings": [{"pair": "Fe–Fe", "distance_Å": 2.79, "neighbours": 2, "spins": "opposed", "J_meV": -20.5}, {"pair": "Fe–Fe", "distance_Å": 2.79, "neighbours": 1, "spins": "parallel", "J_meV": -9.8}, {"pair": "Fe–Fe", "distance_Å": 3.75, "neighbours": 4, "spins": "opposed", "J_meV": -14.6}, {"pair": "Fe–Fe", "distance_Å": 3.75, "neighbours": 2, "spins": "parallel", "J_meV": 0.7}, {"pair": "Fe–Fe", "distance_Å": 4.71, "neighbours": 1, "spins": "opposed", "J_meV": 7.5}, {"pair": "Fe–Fe", "distance_Å": 4.71, "neighbours": 2, "spins": "parallel", "J_meV": 2.9}, {"pair": "Fe–Fe", "distance_Å": 5.94, "neighbours": 2, "spins": "opposed", "J_meV": -5.1}, {"pair": "Fe–Fe", "distance_Å": 5.99, "neighbours": 2, "spins": "opposed", "J_meV": 8.3}, {"pair": "Fe–Fe", "distance_Å": 5.99, "neighbours": 2, "spins": "parallel", "J_meV": 2.1}, {"pair": "Fe–Fe", "distance_Å": 5.99, "neighbours": 2, "spins": "opposed", "J_meV": -1.3}, {"pair": "Fe–Fe", "distance_Å": 7.03, "neighbours": 4, "spins": "opposed", "J_meV": 2.4}, {"pair": "Fe–Fe", "distance_Å": 7.03, "neighbours": 4, "spins": "parallel", "J_meV": 1.6}, {"pair": "Fe–Fe", "distance_Å": 7.03, "neighbours": 4, "spins": "parallel", "J_meV": -1.6}, {"pair": "Fe–Fe", "distance_Å": 7.09, "neighbours": 2, "spins": "parallel", "J_meV": 8.9}, {"pair": "Fe–Fe", "distance_Å": 7.09, "neighbours": 4, "spins": "half opposed", "J_meV": 0.9}]}, "structure": {"cell": {"a": 3.748, "c": 5.943}, "sites": [["Hf", "1a", 0, 0, 0], ["Fe", "2d", "1/3", "2/3", 0.3519], ["P", "2d", "1/3", "2/3", 0.7348]], "relaxed_in": "r²SCAN", "starting_structure": "a calculated one from the Alexandria database"}, "ground_state": {"method": "r²SCAN", "program": "dft", "energy_above_hull_meV_per_atom": 58, "magnetic_order": "antiferromagnetic"}, "notes_on_the_results": {"notes": ["With all its spins parallel, the crystal lies 77 meV per spin above this order in r²SCAN, which is far more than in the model. So its spins don't follow the model, and none of these values can be relied on.", "In this calculation it is a metal.", "All of one atom's couplings add up to: Fe +88.9 meV. In such a sum each counts as positive where it favours this order. The model fades them out between 12 and 24 Å, and each sum is of the faded ones, though the chief couplings are given whole. Pairs that the crystal's symmetry relates have different couplings in this order, which no Heisenberg model on a rigid lattice would give. One cause may be that the order strains the cell, so that the pairs' lengths differ from those listed by up to 0.03 Å. The couplings are therefore averaged for all but the magnons, and then add up to: Fe +37.2 meV. In the model, parallel spins lie 26 meV per spin above this order, with the structure held.", "Cooled in UppASD, the model ends in another collinear order, 9.5 meV per spin below this order. That gain is 33.8% of the cooled state's energy. In that state the Fe–Fe pairs at 3.75 Å that are opposed in this order have a mean cosine of 0.00, and the Fe–Fe pairs at 3.75 Å that are parallel in this order have a mean cosine of −1.00.", "In a classical Monte Carlo (UppASD) the cooled state orders at 105 K, against 217 K in mean field. Since that state isn't the collinear order that was calculated, neither of its temperatures is given as a value. Couplings from small turns may not hold so far from the calculated order, so they suggest only that turning some spins would lower it.", "The response is on a k-mesh of 784 points, with a smearing of 0.1 eV.", "A metal's distant couplings converge slowly. In our test on 142 metals of up to 16 atoms, by the force theorem, a k-mesh 1.5 times as fine, with the couplings faded out by 36 Å, changed the mean-field temperature by a median 1%. It changed those stiffnesses and magnon speeds that we would give as values by a median 3%, and one in ten by over 14%, and it reversed the order's stability against small turns in 9 of the metals.", "The remaining notes are on the crystal's structure and ground state.", "In its magnetic order, a distortion strains the crystal by up to 0.5%, which is averaged out in the structure that is given."]}, "run_times": {"this_property": ["r²SCAN single point (10 atoms, 120 k-points, spin-polarised, light settings): 14 s on 4 vCPUs (AMD EPYC).", "r²SCAN single point with exchange couplings (10 atoms, 784 k-points, spin-polarised): 8.5 min on 16 vCPUs (Intel Xeon).", "UppASD, classical Heisenberg Monte Carlo temperature scan with the model's ground state and spin waves (4 spins and 3,164 couplings per cell, supercells of some thousands of spins): 14 min on 4 vCPUs (Intel Xeon).", "Together these used 3.2 vCPU-hours."]}}